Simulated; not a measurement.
{"formula": "Sc4BiS2", "space_group": "Cmcm", "property": "phonon spectrum", "method": {"name": "harmonic phonons by finite displacements in r²SCAN", "program": "The DFT code for the forces and phonopy 4.13 for the interpolation, with our own scripts for the force constants and sums", "known_error": "In our tests on crystals that r²SCAN makes metals without moments, the entropy at 298 K was typically 2% from the measured one and at worst 13% too low (13 crystals), the highest optical frequency at Γ, without any longitudinal shift, typically 4% and at worst 14% (14), and the zone's boundary wasn't tested."}, "notes": ["The force constants are from frozen waves at 14 distinct wavevectors, on a superlattice that is at least 15 Å across.", "The electrons are smeared by 0.15 eV, which weakens any anomaly that comes from the Fermi surface.", "The sums over the modes are given whether or not the crystal survives to each temperature, and leave out anharmonicity, thermal expansion and the electrons' part.", "The k-points can move a metal's low modes far: in our tests a denser mesh raised one by half in one metal, and made a large imaginary one real in another.", "An instability that the Fermi surface causes between the calculated wavevectors could be missed, as could a weak one to a uniform strain.", "The Debye temperature is that of a Debye spectrum with the same mean frequency, and can lie far from the usual one, which rests on the sound waves.", "The dispersion's lines are in the reciprocal axes of the conventional cell, and run from Γ up to the wave that doubles the primitive cell. A point with * is interpolated, which is least sure for the lowest branches, and can make a real mode imaginary.", "Wavevectors q are in the reciprocal axes of the conventional cell. After ≡ comes the shortest equivalent one.", "The vibrations are calculated without spin–orbit coupling, which can shift them with such heavy atoms."], "values": {"has_imaginary_modes": false, "highest_frequency_cm-1": 390, "optical_frequencies_at_gamma_cm-1": [53, 64, 69, 72, 76, 77, 101, 117, 120, 122, 145, 154, 170, 175, 176, 182, 190, 191, 195, 202, 206, 207, 208, 221, 223, 230, 240, 309, 309, 322, 324, 324, 326, 343, 343, 355, 357, 389, 390], "frequencies_at_zone_boundary_cm-1": {"q = (0, 0, 1/2)": [36, 36, 40, 40, 56, 56, 68, 68, 102, 102, 113, 113, 129, 129, 165, 165, 176, 176, 186, 186, 192, 192, 203, 203, 206, 206, 213, 213, 244, 244, 309, 309, 322, 322, 325, 325, 343, 343, 359, 359, 388, 388], "q = (1, 0, 1/2) ≡ (0, 1, 1/2)": [46, 46, 59, 59, 64, 64, 77, 77, 102, 102, 125, 125, 145, 145, 147, 147, 174, 174, 183, 183, 187, 187, 201, 201, 210, 210, 214, 214, 247, 247, 315, 315, 318, 318, 321, 321, 339, 339, 358, 358, 387, 387], "q = (1, 0, 0) ≡ (0, 1, 0)": [51, 52, 56, 57, 64, 69, 74, 79, 84, 118, 122, 132, 135, 137, 139, 153, 162, 174, 181, 193, 194, 195, 197, 204, 206, 214, 228, 230, 232, 236, 315, 316, 317, 320, 320, 322, 338, 340, 353, 355, 389, 390], "q = (1/2, 1/2, 0)": [64, 67, 68, 70, 91, 91, 92, 100, 131, 138, 141, 144, 155, 155, 157, 170, 170, 174, 175, 176, 179, 185, 193, 195, 197, 202, 218, 232, 236, 238, 300, 302, 313, 314, 325, 327, 329, 330, 355, 356, 386, 387], "q = (1/2, 1/2, 1/2)": [65, 65, 69, 69, 91, 91, 96, 96, 138, 138, 142, 142, 155, 155, 160, 160, 175, 175, 177, 177, 185, 185, 191, 191, 197, 197, 215, 215, 245, 245, 301, 301, 313, 313, 326, 326, 330, 330, 358, 358, 385, 385]}, "dispersion_cm-1": {"(ζ, 0, 0)": {"ζ = 0": [0, 0, 0, 53, 63, 69, 72, 76, 77, 101, 117, 120, 122, 145, 154, 170, 175, 176, 182, 190, 191, 195, 202, 206, 207, 208, 221, 223, 230, 240, 309, 309, 321, 324, 324, 326, 343, 343, 355, 357, 389, 390], "ζ = 1/2": [63, 66, 68, 69, 91, 91, 92, 100, 132, 138, 140, 145, 153, 155, 161, 165, 170, 173, 175, 180, 181, 187, 188, 193, 198, 202, 221, 230, 237, 238, 300, 302, 314, 314, 327, 327, 329, 329, 355, 356, 386, 387], "ζ = 1": [51, 52, 56, 57, 64, 69, 74, 79, 84, 118, 122, 132, 135, 137, 139, 153, 162, 174, 181, 193, 194, 195, 197, 204, 206, 214, 228, 230, 232, 236, 315, 316, 317, 320, 320, 322, 338, 340, 353, 355, 389, 390]}, "(0, ζ, 0)": {"ζ = 0": [0, 0, 0, 53, 63, 69, 72, 76, 77, 101, 117, 120, 122, 145, 154, 170, 175, 176, 182, 190, 191, 195, 202, 206, 207, 208, 221, 223, 230, 240, 309, 309, 321, 324, 324, 326, 343, 343, 355, 357, 389, 390], "ζ = 1/2": [36, 48, 55, 56, 57, 63, 70, 71, 87, 113, 116, 120, 124, 147, 156, 159, 170, 178, 184, 186, 192, 196, 203, 204, 207, 209, 222, 226, 230, 239, 312, 312, 319, 321, 324, 325, 340, 342, 354, 357, 389, 390], "ζ = 1": [51, 52, 56, 57, 64, 69, 74, 79, 84, 118, 122, 132, 135, 137, 139, 153, 162, 174, 181, 193, 194, 195, 197, 204, 206, 214, 228, 230, 232, 236, 315, 316, 317, 320, 320, 322, 338, 340, 353, 355, 389, 390]}, "(0, 0, ζ)": {"ζ = 0": [0, 0, 0, 53, 63, 69, 72, 76, 77, 101, 117, 120, 122, 145, 154, 170, 175, 176, 182, 190, 191, 195, 202, 206, 207, 208, 221, 223, 230, 240, 309, 309, 321, 324, 324, 326, 343, 343, 355, 357, 389, 390], "ζ = 1/4*": [19, 21, 33, 50, 56, 63, 69, 74, 87, 105, 113, 118, 124, 139, 158, 169, 175, 176, 184, 188, 191, 194, 203, 206, 206, 207, 211, 222, 236, 244, 309, 309, 322, 323, 325, 325, 343, 343, 357, 358, 389, 389], "ζ = 1/2": [36, 36, 40, 40, 56, 56, 68, 68, 102, 102, 113, 113, 129, 129, 165, 165, 176, 176, 186, 186, 192, 192, 203, 203, 206, 206, 213, 213, 244, 244, 309, 309, 322, 322, 325, 325, 343, 343, 359, 359, 388, 388]}}, "density_of_states": {"bin_width_cm-1": 20, "percent_of_modes": [0, 0, 3, 10, 6, 2, 6, 6, 11, 12, 8, 3, 3, 0, 0, 8, 10, 5, 0, 5]}, "mean_frequency_cm-1": 203, "mean_frequency_by_element_cm-1": {"Sc": 191, "Bi": 86, "S": 285}, "debye_temperature_of_the_mean_frequency_K": 389, "widest_gap_cm-1": 52, "branch_groups": [{"branches": 30, "range_cm-1": [0, 247], "kinetic_energy_percent": {"Sc": 69, "Bi": 20, "S": 11}}, {"branches": 8, "range_cm-1": [299, 343], "kinetic_energy_percent": {"S": 73, "Sc": 26}}, {"branches": 2, "range_cm-1": [353, 359], "kinetic_energy_percent": {"S": 78, "Sc": 22}}, {"branches": 2, "range_cm-1": [385, 390], "kinetic_energy_percent": {"S": 63, "Sc": 37}}], "zero_point_energy_meV_per_atom": 37.8, "vibrational_free_energy_meV_per_atom": {"50 K": 37, "100 K": 34, "200 K": 18, "298 K": -9, "600 K": -132, "1000 K": -354}, "vibrational_entropy_J_per_K_mol_atoms": {"50 K": 3.0, "100 K": 9.6, "200 K": 21.5, "298 K": 30.2, "600 K": 46.8, "1000 K": 59.3}, "isochoric_heat_capacity_J_per_K_mol_atoms": {"50 K": 5.9, "100 K": 13.5, "200 K": 20.5, "298 K": 22.7, "600 K": 24.3, "1000 K": 24.7}, "isochoric_specific_heat_at_298_K_J_per_g_K": 0.351, "mean_on_site_force_constant_N_per_m": {"Sc": 112, "Bi": 113, "S": 168}, "rms_displacement_along_one_axis_at_298_K_Å": {"Sc": 0.095, "Bi": 0.086, "S": 0.079}, "rms_displacement_along_one_axis_at_0_K_Å": {"Sc": 0.049, "Bi": 0.033, "S": 0.047}, "rms_displacement_by_axis_at_298_K_Å": {"Sc": {"a": 0.087, "b": 0.091, "c": 0.104}, "Bi": {"a": 0.073, "b": 0.091, "c": 0.093}, "S": {"a": 0.078, "b": 0.08, "c": 0.079}}}, "structure": {"cell": {"a": 3.846, "b": 12.199, "c": 12.442}, "sites": [["Sc", "4a", 0, 0, 0], ["Sc", "4c", 0, 0.425, 0.25], ["Sc", "8f", 0, 0.2599, 0.6144], ["Bi", "4c", 0, 0.1077, 0.25], ["S", "8f", 0, 0.3678, 0.0572]], "relaxed_in": "r²SCAN", "starting_structure": "a calculated one from the Alexandria database"}, "ground_state": {"method": "r²SCAN", "program": "dft", "energy_above_hull_meV_per_atom": 9, "magnetic_order": "none"}, "notes_on_the_results": {"notes": ["The zone's boundary is listed only where a wave doubles the cell. The softest mode there has 49% of its kinetic energy on Bi, 39% on Sc and 12% on S, and moves the atoms mostly along b. Sc moves furthest."]}, "run_times": {"this_property": ["r²SCAN single point, 136 runs: from 29 s (14 atoms, 320 k-points) to 13 min (56 atoms, 80 k-points) on 16 vCPUs, summing to 12 h.", "phonopy, phonon spectrum and thermal properties from given force constants (14 atoms): 2 s on 4 vCPUs (AMD EPYC).", "phonopy, phonon density of states from given force constants (14 atoms): 2 s on 4 vCPUs (AMD EPYC).", "phonopy, phonon dispersion from given force constants (14 atoms): 1 s on 4 vCPUs (AMD EPYC).", "Together these used 191 vCPU-hours."]}}